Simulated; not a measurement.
{"formula": "Be2GeSiAs4", "space_group": "I-4", "property": "large polarons", "method": {"name": "r²SCAN, by Fröhlich's model and Feynman's solution of it, from the band masses, the Born charges and the vibrations at Γ", "program": "dft", "known_error": "In our tests on six simple semiconductors and halides, the electrons' coupling lay within 20% of the value that follows from measurements in five (listed by Devreese, arXiv:cond-mat/0004497) and was half of it in CuCl (whose measured phonon we took from memory), and holes, edges of d or f bands and compounds of Pb, Bi or Po weren't tested."}, "notes": ["Spin–orbit coupling is left out. Where an edge is made of the levels of As, other than s levels, it can change that carrier's mass severalfold, and the other values change with the mass.", "Masses are in electron masses, at the polar phonons' energy from each band edge, and α is the Fröhlich coupling. The model leaves out short-range forces, which can trap a carrier whatever its α.", "Here k is in the reciprocal vectors of the cell that is given."], "caution": "Some of these results are doubtful; see the notes after them.", "values": {"electron_frohlich_coupling": 0.09, "electron_polaron_binding_meV": 3.9, "electron_polaron_mass_m_e": 0.33, "hole_frohlich_coupling": 0.1, "hole_polaron_binding_meV": 4.3, "hole_polaron_mass_m_e": 0.34, "mean_longitudinal_polar_phonon_meV": 43}, "structure": {"cell": {"a": 5.367, "c": 10.745}, "sites": [["Be", "2a", 0, 0, 0], ["Be", "2c", 0, 0.5, 0.25], ["Ge", "2b", 0, 0, 0.5], ["Si", "2d", 0, 0.5, 0.75], ["As", "8g", 0.2274, 0.2441, 0.1273]], "relaxed_in": "r²SCAN", "starting_structure": "a calculated one from the Open Quantum Materials Database"}, "ground_state": {"method": "r²SCAN", "program": "dft", "energy_above_hull_meV_per_atom": 0, "magnetic_order": "none"}, "notes_on_the_results": {"notes": ["ε∞ is 10.40 and ε₀ is 11.4, and 1/ε∞ − 1/ε₀, as a mean over directions, is 0.00868. The longitudinal polar modes that screen most lie between 19 and 67 meV. One mean stands for them only roughly.", "Electrons, at the zone-boundary point k = (0, 0, 1): the conductivity mass is 0.33, and α uses ⟨√m⟩² = 0.32. Summed over the polar modes, α is 0.09, and with a mean phonon of 43 meV the length √(ħ/2mω) is 16.7 Å. The polaron is bound by 3.9 meV, and its mass is 0.33.", "Holes, at Γ: the conductivity mass is 0.33, and α uses ⟨√m⟩² = 0.40, over 2 bands. Summed over the polar modes, α is 0.10, and with a mean phonon of 43 meV the length √(ħ/2mω) is 14.9 Å. The polaron is bound by 4.3 meV, and its mass is 0.34. With the band's anisotropy, the coupling adds to the polaron's mass, to first order, as α = 0.11 would in a round band. By direction and band, the masses run from about 0.092 to 2.5 or more, so one mass stands for them only roughly.", "Each band within 0.12 eV of an edge is calculated out to 0.4 Å⁻¹ from it, and interpolated smoothly between the calculated directions. The conductivity mass is from the carriers' mean squared speed in those bands, by Boltzmann's weights. Their kT is set to two fifths of the phonons' energy, so that a parabolic band's current would be carried at that energy.", "For the coupling and the range of masses, a band is taken as a parabola in each direction, which understates α and the polaron's mass where it flattens further out. Where it doesn't reach the phonons' energy, the parabola is fitted where it comes nearest to that, and is rough. In the coupling, a split-off band counts by its Boltzmann factor at 300 K, or is left out if it's over 0.04 eV away and flat in some direction. A polaron's mass is the conductivity mass times the factor that Feynman's whole solution gives for the ellipsoid that best fits its band.", "With so narrow a calculated gap, ε∞ and a light band's mass can be far off, and the polarons' values with them.", "The remaining notes are on the crystal's structure and ground state.", "At its size, the gap in r²SCAN is typically 20 to 40% too narrow, by our tests, and can be under half the real one."]}, "run_times": {"this_property": ["r²SCAN DFPT Γ-point phonons, permittivity and Born charges with their ground state (8 atoms, 128 k-points, 128-point k-mesh for the field's response in a reduced basis): 3.7 min on 16 vCPUs (AMD EPYC).", "r²SCAN single point with band energies, 3 runs (8 atoms, 128 k-points): from 16 s (bands at 49 k-points) to 61 s (bands at 169 k-points) on 4 vCPUs, summing to 95 s.", "Together these used 65 vCPU-minutes."]}}